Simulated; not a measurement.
{"formula": "Y4ScSe5", "space_group": "I4/mmm", "property": "orbital make-up of the electronic states", "method": {"name": "r²SCAN, with Löwdin's projections of the states", "program": "our DFT code", "known_error": "In our tests on 61 crystals, our DFT code and VASP agreed within 0.05 eV on a centre and 1 point on a share nine times in ten, but another choice of orbitals often changes a share by 10 to 60% of itself, and typically moves a centre by 0.1 eV, or by 0.3 for an early metal's d and 0.7 for a metal's p."}, "notes": ["Our DFT code projects the states on free atoms' orbitals, made orthogonal by Löwdin's method, and our own script averages over energy, so counts and shares are approximate.", "A shell's centre is the mean energy of the middle 80% of its filled states, over all its element's atoms, and its marks are the means around their 10% and 90% points. Its count includes its share of the bonds, so a formally empty shell has one too.", "Energies are from the Fermi level, and states are counted down to −17 eV. A shell may have gaps between its marks, so its centre is a mean and needn't be a level. Weight in a distant band can pull a mark far out, and the centre too.", "Densities of states are of both spins, and are converged to about 5%, except beside narrow peaks and in dips. Those at the Fermi level are averaged over about 0.1 eV, so beside a steep edge they take in its tail.", "The rest of the states lies in shells that aren't named, such as most elements' outer s, or in no orbital, as between the atoms. Most metals' empty p shells aren't projected on, so their neighbours' counts and shares take in part of that weight.", "The d shells of Y and Sc are wide enough to take in part of the neighbours' states, so their weight in the filled states and at the Fermi level can be too high.", "These states are calculated without spin–orbit coupling, which would split Se 4p."], "values": {"filled_shells": {"Y 4d": {"electrons_per_atom": 2.2, "centre_eV": null, "lower_mark_eV": null, "upper_mark_eV": -0.3}, "Sc 3d": {"electrons_per_atom": 1.9, "centre_eV": -2.9, "lower_mark_eV": null, "upper_mark_eV": -0.2}, "Se 4p": {"electrons_per_atom": 4.6, "centre_eV": -5.28, "lower_mark_eV": -6.5, "upper_mark_eV": -4.3}}, "states_at_the_fermi_level_per_eV_per_atom": 0.53, "mean_states_per_eV_per_atom_in_ranges_from_the_fermi_level": {"−1.5 to 0 eV": 0.3, "−0.3 to 0 eV": 0.5, "0 to 0.3 eV": 0.56, "0 to 1.5 eV": 0.88}, "shares_at_the_fermi_level_percent": {"Y 4d": 60, "Sc 3d": 24, "Se 4p": 7, "the rest": 8}, "states_at_the_fermi_level_per_eV_per_atom_of_its_element": {"Y 4d": 0.8, "Sc 3d": 1.3, "Se 4p": 0.075}}, "structure": {"cell": {"a": 4.037, "c": 28.541}, "sites": [["Y", "4e", 0, 0, 0.1966], ["Y", "4e", 0, 0, 0.3998], ["Sc", "2a", 0, 0, 0], ["Se", "2b", 0, 0, 0.5], ["Se", "4e", 0, 0, 0.0959], ["Se", "4e", 0, 0, 0.2987]], "relaxed_in": "r²SCAN", "starting_structure": "a calculated one from the Alexandria database"}, "ground_state": {"method": "r²SCAN", "program": "our DFT code", "energy_above_hull_meV_per_atom": 24, "magnetic_order": "none"}, "notes_on_the_results": {"notes": ["Part of Y 4d lies far down, among the s bands, which pull its lower mark down to −11.1 eV, and can pull its centre too, which comes out at −3.86 eV, so neither is given as a value.", "Part of Sc 3d lies far down, among the s bands, which pull its lower mark down to −8.1 eV, so that isn't given as a value.", "Within 1.5 eV of the Fermi level the density of states, per eV and atom and averaged over about 0.1 eV, is highest (1.20) at the upper end of that range. Within 1.5 eV of the Fermi level it is lowest (0.13) at the lower end of that range."]}, "run_times": {"this_property": ["Our DFT code, r²SCAN single point with density of states (10 atoms, 9×9×9 k-mesh, 17×17×17 k-mesh for the density of states): 46 s on 16 vCPUs (Intel Xeon)."]}}